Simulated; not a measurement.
{"material": "amorphous Hf₀.₇Al₀.₃O₁.₃₅N₀.₃₄ on Si", "family": "amorphous insulators on silicon, germanium and other cubic channels", "design": {"channel": "Si", "host": "Hf", "guest": "Al", "share": 0.3, "nitrogen": 0.2}, "what": "one periodic stack of amorphous Hf₀.₇Al₀.₃O₁.₃₅N₀.₃₄ and Si(001), with two interfaces", "formula": "Al13Hf30N17O70Si88", "method": "A stack is periodic, with two abrupt interfaces on Si(001), and has no native oxide, interlayer, hydrogen or fixed charge. The insulator has just enough extra anions to take the electrons of the faces' cut bonds. The insulator was melted and quenched between the faces by the learned potential PET-MAD, with every mass set to 25 u, under restraints that keep the channel whole, its back bonds free of anions, the anions apart and the film unpolarised. Then r²SCAN relaxed it for up to about eight steps at one k-point, with the channel's inner planes held, and lined up the two sides by the potentials at their atoms. The insulator's edges are medians over 6 cells of the glass alone, which PET-MAD quenched and r²SCAN relaxed. They are from PBE0 with 1/ε∞ of exact exchange, in one snapshot of PET-MAD's zero-point and 300 K vibrations. The channel's edges are HSE06's at r²SCAN's lattice, with the valence edge raised as spin–orbit coupling raises r²SCAN's. The code is our DFT code, but for the channel's lattice and spin–orbit shift and the glass's ε∞, which are VASP's.", "check_against_measurements": {"summary": "This method failed its check, against internal photoemission from one group on 12 channels and photoemission from seven groups on silicon. Between channels, a change in the insulator's conduction edge over the channel's valence edge was 0.68 eV off (root mean square), where 0.5 was allowed and predicting no change gives 0.70. A change of insulator was 0.69 eV off for electrons, against 0.64, and 0.87 for holes, against 0.92. Without silica, both were about twice as far off as predicting no change. Against internal photoemission, the conduction edges of insulators other than silica lay 0.5 eV too low on silicon, on average, and 0.5 eV too high on germanium. Barriers for holes were 0.7 eV too high on average, and Al₂O₃'s and HfO₂'s on silicon 0.9 to 2.3 eV too high. Nine of the alloy channels weren't compared, SiGe among them. The channel's gap, which the barrier for electrons subtracts, is unchecked, as are the density, the permittivity and the bonds.", "properties": {}}, "caveats": ["The potential feels no long-range field, and it sets where the ions near the interface end up, and so the interface's dipole. Melting eight pairs again in r²SCAN moved their mean barriers by up to 0.7 eV, and the standard errors leave that out.", "A stack has a gap if r²SCAN gives it over 0.3 eV at its one k-point. The others are averaged in, and the mean is unsound if they are the majority.", "By our own rule, a cell is partly crystallised if its cations' strongest Bragg peak is over half a perfect crystal's. Glassy ones have 0.15 to 0.4 of it, and some lie between.", "The hybrid's gaps of these glasses can miss those of real films by about 2 eV either way. Silica's is 9.9 eV against a measured 8.9 (Afanas'ev and Stesmans, 2000)."], "against_photoemission": "This very pair wasn't compared. In the check's Al₂Hf₂O₇ on Si, the insulator's conduction edge over the channel's valence edge is 0.76 eV below one group's measured value, and the barrier for holes is 1.77 eV above one group's measured value. Nitrogen moves the valence edge, and this design may miss by another amount.", "this_stack": {"electron_barrier_ev": 1.053, "hole_barrier_ev": 2.729, "r2scan_gap_at_one_k_point_ev": 1.261}, "mean_of_all_stacks": {"electron_barrier_ev": 1.181, "hole_barrier_ev": 2.602, "percent_with_a_gap": 80.0}, "partly_crystallised": false, "strongest_bragg_peak_of_the_cations": 0.255, "mean_atom_of_the_channel_faces": {"bonds_to_insulator_anions": 2.0, "bonds_to_insulator_cations": 0.062, "bonds_along_the_face": 0.0, "share_with_under_four_bonds": 0.0}, "largest_force_left_ev_angstrom": 0.107, "quench_ps": 13.8, "structure_from_learned_potential": {"lattice_angstrom": [[10.88, 0.0, 0.0], [0.0, 10.88, 0.0], [0.0, 0.0, 30.154]], "sites_fractional": [["Si", 0.0389, 0.0241, 0.4493], ["Si", 0.2397, 0.2296, 0.4471], ["Si", 0.9749, 0.4809, 0.4471], ["Si", 0.2813, 0.7679, 0.456], ["Si", 0.4951, 0.9696, 0.4546], ["Si", 0.7723, 0.2754, 0.4545], ["Si", 0.5178, 0.5213, 0.4497], ["Si", 0.7276, 0.7329, 0.451], ["Si", 0.1254, 0.3735, 0.4055], ["Si", 0.382, 0.1126, 0.4078], ["Si", 0.1383, 0.8734, 0.4079], ["Si", 0.3727, 0.6256, 0.4054], ["Si", 0.628, 0.3744, 0.4082], ["Si", 0.8786, 0.1265, 0.4098], ["Si", 0.6307, 0.8768, 0.405], ["Si", 0.8673, 0.6235, 0.405], ["Si", 0.9986, 0.2494, 0.3611], ["Si", 0.2544, 0.9981, 0.3604], ["Si", 0.002, 0.751, 0.3632], ["Si", 0.2494, 0.4995, 0.3609], ["Si", 0.5, 0.2479, 0.3631], ["Si", 0.7553, 0.0038, 0.362], ["Si", 0.5011, 0.7511, 0.3609], ["Si", 0.7461, 0.4989, 0.3599], ["Si", 0.125, 0.125, 0.3157], ["Si", 0.375, 0.375, 0.3157], ["Si", 0.125, 0.625, 0.3157], ["Si", 0.375, 0.875, 0.3157], ["Si", 0.625, 0.125, 0.3157], ["Si", 0.875, 0.375, 0.3157], ["Si", 0.625, 0.625, 0.3157], ["Si", 0.875, 0.875, 0.3157], ["Si", 0.0, 0.0, 0.2706], ["Si", 0.25, 0.25, 0.2706], ["Si", 0.0, 0.5, 0.2706], ["Si", 0.25, 0.75, 0.2706], ["Si", 0.5, 0.0, 0.2706], ["Si", 0.75, 0.25, 0.2706], ["Si", 0.5, 0.5, 0.2706], ["Si", 0.75, 0.75, 0.2706], ["Si", 0.125, 0.375, 0.2255], ["Si", 0.375, 0.125, 0.2255], ["Si", 0.125, 0.875, 0.2255], ["Si", 0.375, 0.625, 0.2255], ["Si", 0.625, 0.375, 0.2255], ["Si", 0.875, 0.125, 0.2255], ["Si", 0.625, 0.875, 0.2255], ["Si", 0.875, 0.625, 0.2255], ["Si", 0.0, 0.25, 0.1804], ["Si", 0.25, 0.0, 0.1804], ["Si", 0.0, 0.75, 0.1804], ["Si", 0.25, 0.5, 0.1804], ["Si", 0.5, 0.25, 0.1804], ["Si", 0.75, 0.0, 0.1804], ["Si", 0.5, 0.75, 0.1804], ["Si", 0.75, 0.5, 0.1804], ["Si", 0.125, 0.125, 0.1353], ["Si", 0.375, 0.375, 0.1353], ["Si", 0.125, 0.625, 0.1353], ["Si", 0.375, 0.875, 0.1353], ["Si", 0.625, 0.125, 0.1353], ["Si", 0.875, 0.375, 0.1353], ["Si", 0.625, 0.625, 0.1353], ["Si", 0.875, 0.875, 0.1353], ["Si", 0.9974, 0.0046, 0.0904], ["Si", 0.2471, 0.2549, 0.0874], ["Si", 0.9942, 0.509, 0.0897], ["Si", 0.2547, 0.7465, 0.0899], ["Si", 0.4932, 0.0058, 0.0903], ["Si", 0.7457, 0.2518, 0.0906], ["Si", 0.4963, 0.5013, 0.0876], ["Si", 0.7456, 0.7535, 0.0891], ["Si", 0.1168, 0.3857, 0.044], ["Si", 0.3786, 0.1347, 0.0413], ["Si", 0.1332, 0.8834, 0.0493], ["Si", 0.3719, 0.6228, 0.0393], ["Si", 0.6231, 0.3751, 0.0434], ["Si", 0.8669, 0.1254, 0.0454], ["Si", 0.6102, 0.8737, 0.0461], ["Si", 0.8734, 0.6383, 0.0418], ["Si", 0.9711, 0.2742, 0.0029], ["Si", 0.2806, 0.976, 0.0026], ["Si", 0.0203, 0.7632, 0.0011], ["Si", 0.2063, 0.5367, 0.9951], ["Si", 0.5211, 0.2385, 0.9918], ["Si", 0.7129, 0.0192, 0.0037], ["Si", 0.4818, 0.7657, 0.994], ["Si", 0.7684, 0.4826, 0.0011], ["Al", 0.7175, 0.1285, 0.7417], ["O", 0.0016, 0.9479, 0.4936], ["Hf", 0.496, 0.3057, 0.8751], ["O", 0.1571, 0.8651, 0.7916], ["Al", 0.0539, 0.9038, 0.8346], ["O", 0.4847, 0.2771, 0.9413], ["O", 0.4413, 0.9669, 0.8766], ["N", 0.5851, 0.6273, 0.6618], ["O", 0.6318, 0.3811, 0.6436], ["O", 0.3168, 0.2952, 0.486], ["O", 0.2372, 0.2579, 0.5741], ["Hf", 0.061, 0.057, 0.9243], ["O", 0.788, 0.7691, 0.6282], ["Hf", 0.1123, 0.6233, 0.5382], ["N", 0.7625, 0.677, 0.7934], ["O", 0.0207, 0.5625, 0.4889], ["N", 0.4109, 0.8638, 0.6786], ["O", 0.8196, 0.1911, 0.784], ["Hf", 0.8943, 0.8778, 0.5366], ["O", 0.4288, 0.9368, 0.776], ["O", 0.9869, 0.8569, 0.9587], ["Hf", 0.9685, 0.6875, 0.6272], ["N", 0.1077, 0.2539, 0.7848], ["O", 0.9409, 0.5128, 0.8035], ["Hf", 0.3173, 0.8842, 0.9101], ["O", 0.692, 0.9739, 0.8144], ["Al", 0.2063, 0.2296, 0.836], ["O", 0.2299, 0.4899, 0.9447], ["N", 0.3758, 0.2124, 0.8333], ["O", 0.181, 0.1385, 0.6536], ["O", 0.5498, 0.3848, 0.8122], ["O", 0.5556, 0.1514, 0.7642], ["O", 0.6088, 0.6417, 0.4682], ["N", 0.9368, 0.7591, 0.7316], ["O", 0.1085, 0.1613, 0.8745], ["O", 0.71, 0.4823, 0.7517], ["N", 0.9895, 0.5183, 0.6021], ["O", 0.135, 0.1319, 0.4656], ["O", 0.3445, 0.6087, 0.6813], ["Al", 0.8793, 0.1297, 0.5994], ["O", 0.6792, 0.8188, 0.7206], ["N", 0.5397, 0.7456, 0.5742], ["O", 0.7915, 0.7354, 0.9084], ["O", 0.8729, 0.2661, 0.8712], ["Hf", 0.3092, 0.7338, 0.7998], ["O", 0.4356, 0.1597, 0.6603], ["N", 0.2182, 0.5874, 0.817], ["O", 0.5126, 0.3854, 0.7137], ["O", 0.8284, 0.4834, 0.6787], ["Hf", 0.8133, 0.8504, 0.7754], ["O", 0.2193, 0.7117, 0.7347], ["O", 0.7436, 0.9443, 0.9598], ["Hf", 0.1141, 0.4532, 0.7927], ["O", 0.482, 0.216, 0.5705], ["O", 0.2068, 0.4729, 0.5565], ["O", 0.03, 0.1385, 0.7168], ["O", 0.3248, 0.1636, 0.7363], ["Hf", 0.6157, 0.1862, 0.6473], ["O", 0.5619, 0.0251, 0.4993], ["O", 0.1476, 0.9189, 0.8819], ["Hf", 0.4678, 0.4882, 0.6558], ["O", 0.539, 0.7189, 0.9465], ["Hf", 0.6122, 0.5637, 0.8028], ["Al", 0.0584, 0.0362, 0.6719], ["Al", 0.9768, 0.1483, 0.7723], ["Al", 0.0909, 0.8154, 0.7403], ["O", 0.3244, 0.7296, 0.8738], ["O", 0.4269, 0.4749, 0.8788], ["O", 0.4616, 0.503, 0.5015], ["Hf", 0.802, 0.1139, 0.8472], ["O", 0.1912, 0.4009, 0.667], ["N", 0.6307, 0.0106, 0.6124], ["Hf", 0.1803, 0.2565, 0.7167], ["Hf", 0.1151, 0.3785, 0.6058], ["O", 0.8794, 0.3768, 0.4664], ["N", 0.3682, 0.8642, 0.9769], ["O", 0.1374, 0.6775, 0.657], ["O", 0.6198, 0.0451, 0.696], ["O", 0.2236, 0.0236, 0.9538], ["O", 0.9674, 0.2689, 0.6026], ["N", 0.2613, 0.6981, 0.508], ["Hf", 0.4538, 0.6994, 0.5172], ["Al", 0.258, 0.7772, 0.6801], ["O", 0.9394, 0.7908, 0.8352], ["O", 0.7003, 0.5253, 0.957], ["Hf", 0.269, 0.5457, 0.8821], ["Al", 0.6613, 0.6684, 0.6091], ["Hf", 0.4874, 0.8883, 0.6122], ["O", 0.7445, 0.2302, 0.5977], ["O", 0.7383, 0.5476, 0.5834], ["Hf", 0.7632, 0.9289, 0.6678], ["O", 0.626, 0.1688, 0.8607], ["N", 0.9174, 0.0134, 0.6403], ["Al", 0.6856, 0.4041, 0.7018], ["O", 0.6238, 0.1303, 0.9869], ["N", 0.0126, 0.7654, 0.57], ["Hf", 0.8626, 0.6306, 0.8544], ["O", 0.0597, 0.5099, 0.7299], ["O", 0.8748, 0.3831, 0.9851], ["N", 0.4738, 0.6639, 0.7752], ["N", 0.4148, 0.8447, 0.4728], ["Hf", 0.4357, 0.3077, 0.7686], ["O", 0.7076, 0.2381, 0.501], ["O", 0.1148, 0.655, 0.9844], ["O", 0.783, 0.7869, 0.4975], ["Hf", 0.3705, 0.3699, 0.5432], ["Hf", 0.4435, 0.0283, 0.7189], ["Hf", 0.5238, 0.7298, 0.713], ["Al", 0.6603, 0.641, 0.9216], ["Hf", 0.009, 0.3427, 0.9008], ["O", 0.8208, 0.0014, 0.7297], ["Hf", 0.8182, 0.4173, 0.615], ["O", 0.4251, 0.4703, 0.5941], ["O", 0.2749, 0.4016, 0.75], ["O", 0.7283, 0.2443, 0.6999], ["Hf", 0.5153, 0.0429, 0.8243], ["Hf", 0.876, 0.5786, 0.7443], ["O", 0.8971, 0.9986, 0.8928], ["Al", 0.8488, 0.8733, 0.9276], ["O", 0.3452, 0.9691, 0.5859], ["O", 0.1654, 0.3822, 0.8604], ["O", 0.6739, 0.5731, 0.8673], ["O", 0.8249, 0.0457, 0.5517], ["Al", 0.1918, 0.5544, 0.6975], ["O", 0.9594, 0.0154, 0.8068], ["O", 0.1425, 0.9053, 0.6928], ["N", 0.0261, 0.2205, 0.9545], ["Hf", 0.3234, 0.1337, 0.6089], ["O", 0.9634, 0.5183, 0.8936], ["Hf", 0.6411, 0.1219, 0.5456]]}, "structure_after_r2scan": {"lattice_angstrom": [[10.88, 0.0, 0.0], [0.0, 10.88, 0.0], [0.0, 0.0, 30.154]], "sites_fractional": [["Si", 0.0398, 0.0233, 0.4496], ["Si", 0.2391, 0.2275, 0.4474], ["Si", 0.9757, 0.4782, 0.4469], ["Si", 0.2833, 0.7657, 0.4566], ["Si", 0.496, 0.9669, 0.4549], ["Si", 0.7738, 0.2739, 0.4543], ["Si", 0.5195, 0.5192, 0.4494], ["Si", 0.7292, 0.7302, 0.4503], ["Si", 0.1266, 0.3724, 0.4058], ["Si", 0.3819, 0.1108, 0.4085], ["Si", 0.1386, 0.8725, 0.4084], ["Si", 0.3736, 0.6245, 0.4057], ["Si", 0.6288, 0.372, 0.4081], ["Si", 0.8789, 0.1245, 0.4102], ["Si", 0.6314, 0.8757, 0.4052], ["Si", 0.8692, 0.6214, 0.405], ["Si", 0.9987, 0.249, 0.3612], ["Si", 0.2543, 0.9978, 0.3604], ["Si", 0.0022, 0.751, 0.363], ["Si", 0.2494, 0.4989, 0.3608], ["Si", 0.4992, 0.2464, 0.363], ["Si", 0.7552, 0.003, 0.3617], ["Si", 0.5011, 0.7504, 0.3607], ["Si", 0.7462, 0.4983, 0.3598], ["Si", 0.125, 0.125, 0.3157], ["Si", 0.375, 0.375, 0.3157], ["Si", 0.125, 0.625, 0.3157], ["Si", 0.375, 0.875, 0.3157], ["Si", 0.625, 0.125, 0.3157], ["Si", 0.875, 0.375, 0.3157], ["Si", 0.625, 0.625, 0.3157], ["Si", 0.875, 0.875, 0.3157], ["Si", 0.0, 0.0, 0.2706], ["Si", 0.25, 0.25, 0.2706], ["Si", 0.0, 0.5, 0.2706], ["Si", 0.25, 0.75, 0.2706], ["Si", 0.5, 0.0, 0.2706], ["Si", 0.75, 0.25, 0.2706], ["Si", 0.5, 0.5, 0.2706], ["Si", 0.75, 0.75, 0.2706], ["Si", 0.125, 0.375, 0.2255], ["Si", 0.375, 0.125, 0.2255], ["Si", 0.125, 0.875, 0.2255], ["Si", 0.375, 0.625, 0.2255], ["Si", 0.625, 0.375, 0.2255], ["Si", 0.875, 0.125, 0.2255], ["Si", 0.625, 0.875, 0.2255], ["Si", 0.875, 0.625, 0.2255], ["Si", 0.0, 0.25, 0.1804], ["Si", 0.25, 0.0, 0.1804], ["Si", 0.0, 0.75, 0.1804], ["Si", 0.25, 0.5, 0.1804], ["Si", 0.5, 0.25, 0.1804], ["Si", 0.75, 0.0, 0.1804], ["Si", 0.5, 0.75, 0.1804], ["Si", 0.75, 0.5, 0.1804], ["Si", 0.125, 0.125, 0.1353], ["Si", 0.375, 0.375, 0.1353], ["Si", 0.125, 0.625, 0.1353], ["Si", 0.375, 0.875, 0.1353], ["Si", 0.625, 0.125, 0.1353], ["Si", 0.875, 0.375, 0.1353], ["Si", 0.625, 0.625, 0.1353], ["Si", 0.875, 0.875, 0.1353], ["Si", 0.9978, 0.0042, 0.0908], ["Si", 0.2477, 0.2544, 0.0877], ["Si", 0.9949, 0.5084, 0.0898], ["Si", 0.2552, 0.7457, 0.09], ["Si", 0.4935, 0.0051, 0.0905], ["Si", 0.7458, 0.2508, 0.0905], ["Si", 0.4967, 0.5005, 0.0878], ["Si", 0.7462, 0.753, 0.0895], ["Si", 0.1179, 0.3841, 0.0442], ["Si", 0.3777, 0.1334, 0.0412], ["Si", 0.1329, 0.8828, 0.0498], ["Si", 0.3726, 0.6217, 0.0391], ["Si", 0.6229, 0.3745, 0.0434], ["Si", 0.8679, 0.1234, 0.0454], ["Si", 0.6104, 0.8724, 0.0467], ["Si", 0.8734, 0.6375, 0.0419], ["Si", 0.972, 0.2731, 0.0037], ["Si", 0.2809, 0.9726, 0.0032], ["Si", 0.0217, 0.761, 0.002], ["Si", 0.2063, 0.5346, 0.9959], ["Si", 0.5223, 0.2354, 0.9929], ["Si", 0.7132, 0.0174, 0.0048], ["Si", 0.4833, 0.7647, 0.9944], ["Si", 0.7698, 0.481, 0.0015], ["Al", 0.7176, 0.1238, 0.7422], ["O", 0.0036, 0.9455, 0.4941], ["Hf", 0.4966, 0.3016, 0.8758], ["O", 0.1542, 0.8606, 0.7924], ["Al", 0.0517, 0.9023, 0.8351], ["O", 0.4836, 0.2738, 0.9422], ["O", 0.438, 0.9611, 0.876], ["N", 0.5849, 0.6238, 0.6617], ["O", 0.6328, 0.3764, 0.6441], ["O", 0.3165, 0.2921, 0.4867], ["O", 0.2414, 0.2533, 0.5749], ["Hf", 0.0594, 0.0547, 0.9255], ["O", 0.7896, 0.7629, 0.6297], ["Hf", 0.1158, 0.6184, 0.5381], ["N", 0.7616, 0.6714, 0.7933], ["O", 0.0229, 0.5585, 0.4891], ["N", 0.4106, 0.8597, 0.6792], ["O", 0.8189, 0.1879, 0.7841], ["Hf", 0.8961, 0.8733, 0.5362], ["O", 0.4298, 0.9321, 0.7764], ["O", 0.9862, 0.8541, 0.9595], ["Hf", 0.9701, 0.6843, 0.6274], ["N", 0.1077, 0.2512, 0.7855], ["O", 0.9415, 0.5114, 0.8031], ["Hf", 0.3141, 0.8819, 0.9109], ["O", 0.6928, 0.9693, 0.8148], ["Al", 0.2064, 0.2268, 0.8368], ["O", 0.2262, 0.485, 0.9451], ["N", 0.377, 0.2087, 0.8338], ["O", 0.1828, 0.1337, 0.6541], ["O", 0.5509, 0.3792, 0.8127], ["O", 0.5558, 0.1463, 0.7647], ["O", 0.6105, 0.6393, 0.4682], ["N", 0.9347, 0.7548, 0.7312], ["O", 0.1101, 0.1609, 0.8763], ["O", 0.7085, 0.4793, 0.7517], ["N", 0.992, 0.5133, 0.6042], ["O", 0.134, 0.1315, 0.467], ["O", 0.3482, 0.6026, 0.6835], ["Al", 0.882, 0.125, 0.5995], ["O", 0.6743, 0.8137, 0.7208], ["N", 0.5429, 0.7412, 0.574], ["O", 0.7926, 0.7333, 0.9083], ["O", 0.876, 0.2641, 0.871], ["Hf", 0.3078, 0.7319, 0.8014], ["O", 0.4359, 0.1556, 0.6608], ["N", 0.2175, 0.5848, 0.8177], ["O", 0.5141, 0.3808, 0.7143], ["O", 0.8292, 0.4749, 0.6796], ["Hf", 0.8103, 0.8446, 0.7762], ["O", 0.2202, 0.7098, 0.7353], ["O", 0.7429, 0.9395, 0.9613], ["Hf", 0.1144, 0.4507, 0.793], ["O", 0.4859, 0.2102, 0.5719], ["O", 0.2093, 0.4685, 0.5572], ["O", 0.0306, 0.1354, 0.7178], ["O", 0.3253, 0.1588, 0.7367], ["Hf", 0.6157, 0.1812, 0.6475], ["O", 0.5642, 0.022, 0.4996], ["O", 0.1451, 0.917, 0.8821], ["Hf", 0.469, 0.4831, 0.656], ["O", 0.5421, 0.7165, 0.9475], ["Hf", 0.6112, 0.5587, 0.8037], ["Al", 0.0594, 0.0338, 0.6729], ["Al", 0.9767, 0.1469, 0.773], ["Al", 0.0896, 0.8106, 0.741], ["O", 0.3211, 0.7259, 0.8752], ["O", 0.427, 0.4714, 0.879], ["O", 0.4638, 0.498, 0.5012], ["Hf", 0.8034, 0.1125, 0.8478], ["O", 0.1944, 0.3978, 0.6672], ["N", 0.6325, 0.003, 0.6138], ["Hf", 0.1814, 0.2531, 0.7177], ["Hf", 0.1176, 0.3743, 0.6061], ["O", 0.8803, 0.3752, 0.4671], ["N", 0.3701, 0.8633, 0.9773], ["O", 0.1416, 0.6757, 0.6568], ["O", 0.6206, 0.0409, 0.6966], ["O", 0.221, 0.0189, 0.9547], ["O", 0.9708, 0.2634, 0.6029], ["N", 0.2636, 0.6927, 0.5081], ["Hf", 0.4574, 0.695, 0.517], ["Al", 0.257, 0.7773, 0.6813], ["O", 0.9363, 0.7898, 0.8342], ["O", 0.7033, 0.5223, 0.9568], ["Hf", 0.2688, 0.5419, 0.883], ["Al", 0.6636, 0.6623, 0.6092], ["Hf", 0.4889, 0.8815, 0.6129], ["O", 0.7473, 0.2241, 0.5987], ["O", 0.7417, 0.5413, 0.5844], ["Hf", 0.7649, 0.9238, 0.6686], ["O", 0.6264, 0.1647, 0.8613], ["N", 0.9185, 0.0087, 0.6411], ["Al", 0.6864, 0.3981, 0.7024], ["O", 0.6269, 0.1295, 0.9869], ["N", 0.0133, 0.7592, 0.5699], ["Hf", 0.8627, 0.6278, 0.8545], ["O", 0.0619, 0.5075, 0.7298], ["O", 0.8763, 0.3818, 0.9856], ["N", 0.4722, 0.6593, 0.7769], ["N", 0.4157, 0.843, 0.4739], ["Hf", 0.4366, 0.3032, 0.7692], ["O", 0.7091, 0.236, 0.5012], ["O", 0.117, 0.6544, 0.9847], ["O", 0.7849, 0.7841, 0.4969], ["Hf", 0.3729, 0.3649, 0.5434], ["Hf", 0.4443, 0.0241, 0.7197], ["Hf", 0.5199, 0.7222, 0.7138], ["Al", 0.6623, 0.6387, 0.9221], ["Hf", 0.012, 0.3403, 0.9014], ["O", 0.82, 0.9961, 0.7306], ["Hf", 0.8209, 0.4108, 0.6157], ["O", 0.4278, 0.4673, 0.5943], ["O", 0.2756, 0.3959, 0.7514], ["O", 0.7283, 0.239, 0.7003], ["Hf", 0.5163, 0.0383, 0.8251], ["Hf", 0.8756, 0.5738, 0.7439], ["O", 0.8947, 0.9968, 0.8939], ["Al", 0.848, 0.871, 0.9286], ["O", 0.347, 0.9622, 0.5871], ["O", 0.1677, 0.3803, 0.8602], ["O", 0.6749, 0.5704, 0.8677], ["O", 0.8264, 0.0406, 0.5521], ["Al", 0.1937, 0.5515, 0.6974], ["O", 0.9611, 0.018, 0.8089], ["O", 0.142, 0.9025, 0.694], ["N", 0.0266, 0.2189, 0.955], ["Hf", 0.3255, 0.1278, 0.6093], ["O", 0.9676, 0.517, 0.8928], ["Hf", 0.6447, 0.1186, 0.5451]]}, "definitions": "The barrier for holes is the channel's valence edge less the insulator's, and that for electrons is the insulator's conduction edge less the channel's. By our own rule, the glass's valence edge passes over one filled level for every 20 anions, which in oxides usually puts it 0.2 to 0.7 eV under the highest, and with nitrogen can put it further. Its conduction edge passes over up to as many empty levels that are spread over fewer than ten atoms.", "run_times": ["r²SCAN and HSE06 on the channel's crystal in our DFT code (8 atoms): 26 s on 16 vCPUs (Intel Xeon).", "melt, quench and vibrations of the glass with PET-MAD, 6 runs (107 atoms): 1,385 to 3,462 s each on 4 vCPUs (AMD EPYC, Intel Xeon).", "r²SCAN relaxation of the glass in our DFT code, 6 runs (107 atoms): 176 to 462 s each on 16 vCPUs (AMD EPYC, Intel Xeon).", "levels of the glass in our DFT code, once with HSE06 and twice with dielectric-dependent PBE0, 6 runs (107 atoms): 370 to 725 s each on 16 vCPUs (AMD EPYC, Intel Xeon).", "melt and quench of the insulator on the channel with PET-MAD, 10 runs (218 atoms): 1,037 to 1,689 s each on 16 vCPUs (AMD EPYC).", "r²SCAN relaxation of the stack in our DFT code, 10 runs (218 atoms): 164 to 442 s each on 16 vCPUs (Intel Xeon)."]}